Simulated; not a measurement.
{"material": "NbNi₃ on β-Ga₂O₃(100)", "family": "contacts to zinc oxide and gallium oxide", "design": {"semiconductor": "beta-Ga2O3", "face": "(100)", "contact": "NbNi3"}, "name": "NbNi₃ on β-Ga₂O₃(100)", "semiconductor": "beta-Ga2O3", "semiconductor_face": "(100)", "contact": "NbNi3", "contact_structure": "relaxed from COD 1522733", "contact_space_group": "Pmmn", "spin": "none, so any magnetic order is left out", "terminating_element": null, "segregated_element": null, "method": "Periodic cells of alternating semiconductor and contact, each with two interfaces and its own orientation of the contact, which takes the strain. The learned potential PET-MAD chose each cell's endings and arrangement. The DFT code then relaxed all but the semiconductor's middle in r²SCAN (PAW, 480 eV). A barrier joins r²SCAN's Fermi level to the bulk's HSE06 band edges through the electrostatic potential in that middle. It and the interface energy are means of the cell's two interfaces. The interface energy is against the bulk semiconductor and the strained contact, whose strain energy is the learned potential's, at the chemical potentials given, which are in the middle of any range that is left free, and against the pure element for any added atoms. That with no reservoir has each cell at the potentials that favour it least, of those that the two crystals allow. A relaxation has settled once its forces are under 0.12 eV/Å and the next step promises under 0.03 eV, or once they are under 0.35 eV/Å and two steps have gained under 0.03 eV.", "check_against_measurements": {"summary": "This method failed its comparison with measurements on such contacts. Against published electron barriers of 28 contacts on ZnO and β-Ga₂O₃, it was 0.57 eV off (root mean square), and 0.28 eV too low on average. The difference between two contacts was 0.75 eV off, which is worse than the 0.25 eV of predicting none, as it makes barriers vary with the metal far more than measured ones do. Compounds and interface energies are unchecked. That comparison came before the search was made to favour stoichiometric faces, and a rerun of most of its cases was still worse than predicting none. The calculated gaps of ZnO and β-Ga₂O₃ are only 2.50 and 4.19 eV, against a measured 3.35 (as quoted in Allen's thesis, University of Canterbury, 2008) and 4.88 (as quoted by Mock et al., Physical Review B 96, 245205, 2017), so hole barriers are probably too low. So these values are this method's, and aren't known to be a real contact's.", "properties": {}}, "notes": ["every interface is clean and at 0 K; the search lets the outer 3 to 4 Å of each crystal mix, which for a reactive metal can take up most or all of the contact, as that may be only 11 Å thick", "the search is short and can miss the lowest arrangement, and the barriers have no image lowering or band bending", "the k-mesh is shifted to leave out the zone's centre, so states at a band's very edge aren't sampled; a negative barrier means that the Fermi level lies in the band, and its size is rough", "in choosing the cells, any more or less O than a stoichiometric face has was priced at whichever end of the semiconductor's range of chemical potentials favours it least"], "caution": "Some of these results are doubtful; see the notes after them.", "electron_barrier_eV": 0.68, "hole_barrier_eV": 3.51, "hse06_band_gap_eV": 4.19, "interface_energy_J_per_m2": -0.13, "interface_energy_with_no_reservoir_J_per_m2": 1.63, "values_are": "means over the cells", "cells_without_a_result": 0, "barrier_standard_error_eV": 0.27, "barrier_standard_error_is": "from the 0.27 eV by which such a contact's cells usually scatter", "chemical_potentials_against_the_elements_eV": {"Ga": -2.61, "O": -1.74, "Nb": -0.56, "Ni": -0.19}, "cells": [{"contact_face": "(111)", "contact_strains_percent": [-0.0, -3.5], "area_angstrom2": 35.3, "formula": "Ga35Nb12Ni27O56", "electron_barrier_eV": 0.68, "hole_barrier_eV": 3.51, "interface_energy_J_per_m2": -0.13, "rough_electron_barriers_at_the_semiconductors_upper_and_lower_faces_from_the_field_in_its_middle_eV": [0.42, 0.93], "k_mesh": [6, 6, 1], "largest_force_eV_per_angstrom": 0.089, "relaxation_settled": true, "thickest_mixed_layer_angstrom": 1.2, "contact_atoms": 39, "contact_atoms_over_3.6_angstrom_from_the_semiconductors": 22, "structure_from_the_learned_potential": {"lattice_angstrom": [[-6.077, 0.0, 0.0], [-3.038, -5.808, 0.0], [-0.974, -1.057, 41.362]], "species": ["Ni", "Nb", "Ni", "Ni", "Ni", "Ni", "Nb", "Ni", "Ni", "Nb", "Ni", "Ga", "Ga", "O", "Nb", "O", "O", "O", "O", "O", "O", "O", "Ga", "Ga", "Ga", "Ga", "O", "O", "O", "O", "Ga", "Ga", "Ga", "Ga", "O", "O", "O", "O", "O", "O", "O", "O", "Ga", "Ga", "Ga", "Ga", "O", "O", "O", "O", "Ga", "Ga", "Ga", "Ga", "O", "O", "O", "O", "O", "O", "O", "O", "Ga", "Ga", "Ga", "Ga", "O", "O", "O", "O", "Ga", "Ga", "Ga", "Ga", "O", "O", "O", "O", "O", "O", "O", "O", "Ga", "Ga", "Ga", "Ga", "O", "O", "O", "O", "Ga", "Ga", "Ga", "Ga", "O", "O", "O", "O", "O", "O", "O", "Nb", "O", "Nb", "Ga", "Ni", "Nb", "Ni", "Ni", "Ni", "Ni", "Ni", "Nb", "Ni", "Ni", "Nb", "Ni", "Ni", "Ni", "Ni", "Nb", "Ni", "Ni", "Nb", "Ni", "Ni", "Ni", "Ni", "Nb", "Ni"], "cartesian_positions_angstrom": [[-7.567, -3.186, -18.248], [-3.54, -1.656, -18.082], [-6.071, -1.368, -17.668], [-5.04, -5.598, -17.344], [-7.476, -5.328, -16.939], [-3.387, -3.792, -16.637], [-5.956, -3.441, -16.256], [-1.892, -1.904, -16.061], [-4.375, -1.658, -15.576], [-0.269, -0.111, -15.413], [-5.832, -5.587, -14.963], [-4.557, -3.681, -13.889], [-1.51, -2.552, -13.859], [-8.986, -5.643, -13.497], [-4.46, -0.926, -13.002], [-6.032, -5.685, -13.08], [-3.154, -2.778, -12.884], [-5.97, -2.744, -12.848], [-4.539, -1.43, -11.049], [-7.61, -4.256, -10.987], [-1.525, -1.643, -10.959], [-4.549, -4.156, -10.948], [-6.132, -2.993, -10.86], [-2.99, -2.986, -10.831], [-4.558, -5.82, -10.09], [-7.592, -5.733, -9.886], [-3.077, -5.778, -8.982], [-6.034, -5.769, -8.978], [-6.075, -2.897, -8.924], [-3.042, -2.895, -8.906], [-1.516, -2.866, -7.858], [-4.563, -2.897, -7.862], [-6.085, -0.068, -7.029], [-3.032, -0.071, -7.027], [-4.56, -1.272, -7.008], [-1.518, -1.282, -6.952], [-7.596, -4.466, -6.901], [-4.559, -4.47, -6.876], [-3.032, -5.654, -5.055], [-6.082, -5.654, -5.055], [-3.038, -3.038, -4.931], [-6.076, -3.038, -4.931], [-7.596, -4.247, -4.864], [-4.557, -4.247, -4.864], [-6.076, -1.428, -4.054], [-3.038, -1.428, -4.054], [-4.557, -1.385, -3.02], [-1.519, -1.385, -3.02], [-7.596, -4.382, -2.931], [-4.557, -4.382, -2.931], [-6.076, -4.339, -1.897], [-3.038, -4.339, -1.897], [-4.557, -1.52, -1.087], [-1.519, -1.52, -1.087], [-3.038, -2.729, -1.02], [-6.076, -2.729, -1.02], [-3.038, -0.118, -0.913], [-6.076, -0.118, -0.913], [-4.557, -1.303, 0.913], [-1.519, -1.303, 0.913], [-7.596, -4.5, 1.02], [-4.557, -4.5, 1.02], [-6.076, -5.709, 1.087], [-3.038, -5.709, 1.087], [-4.557, -2.89, 1.897], [-1.519, -2.89, 1.897], [-3.038, -2.847, 2.931], [-6.076, -2.847, 2.931], [-3.038, -0.036, 3.02], [-6.076, -0.036, 3.02], [-4.557, -5.802, 4.054], [-7.596, -5.802, 4.054], [-3.038, -2.982, 4.864], [-6.076, -2.982, 4.864], [-7.596, -4.192, 4.931], [-4.557, -4.192, 4.931], [-1.522, -1.577, 5.061], [-4.554, -1.577, 5.06], [-6.076, -2.763, 6.894], [-3.038, -2.757, 6.905], [-6.077, -0.146, 6.958], [-3.039, -0.155, 6.993], [-4.564, -1.354, 7.033], [-1.515, -1.354, 7.033], [-3.035, -4.357, 7.835], [-6.075, -4.348, 7.848], [-7.598, -4.358, 8.9], [-4.551, -4.367, 8.902], [-4.583, -1.445, 8.994], [-1.496, -1.434, 8.998], [-3.039, -1.457, 9.963], [-6.078, -1.399, 10.066], [-4.55, -4.196, 10.799], [-7.588, -4.226, 10.806], [-6.072, -3.048, 10.902], [-3.033, -3.024, 10.944], [-6.118, -5.743, 11.048], [-3.022, -5.625, 11.089], [-4.665, -4.529, 12.807], [-7.493, -4.502, 12.818], [-1.378, -1.274, 12.888], [-2.969, -0.305, 13.188], [-4.693, -1.289, 13.262], [-3.062, -5.594, 13.357], [-6.999, -3.382, 14.31], [-4.851, -4.416, 14.695], [-4.953, -1.694, 15.291], [-2.971, -3.141, 15.31], [-1.518, -1.153, 15.504], [-6.564, -5.544, 15.899], [-2.911, -5.296, 16.243], [-4.847, -3.641, 16.855], [-7.367, -3.362, 17.097], [-3.359, -1.812, 17.318], [-5.824, -1.549, 17.748], [-1.804, -0.036, 17.888], [-7.4, -5.526, 18.313], [-3.257, -3.983, 18.64], [-5.74, -3.674, 19.119], [-1.648, -2.109, 19.335], [-4.171, -1.812, 19.774], [-0.165, -0.287, 19.952], [-5.648, -5.802, 20.416], [-7.732, -4.28, 20.61], [-4.172, -3.977, 21.057], [-6.163, -2.418, 21.307], [-2.537, -2.109, 21.757], [-4.519, -0.554, 22.009], [-0.975, -0.251, 22.458], [-6.089, -4.54, 22.66]]}, "structure_relaxed_in_r2scan": {"lattice_angstrom": [[-6.077, 0.0, 0.0], [-3.038, -5.808, 0.0], [-0.977, -1.034, 41.41]], "species": ["Ni", "Nb", "Ni", "Ni", "Ni", "Ni", "Nb", "Ni", "Ni", "Nb", "Ni", "Ga", "Ga", "O", "Nb", "O", "O", "O", "O", "O", "O", "O", "Ga", "Ga", "Ga", "Ga", "O", "O", "O", "O", "Ga", "Ga", "Ga", "Ga", "O", "O", "O", "O", "O", "O", "O", "O", "Ga", "Ga", "Ga", "Ga", "O", "O", "O", "O", "Ga", "Ga", "Ga", "Ga", "O", "O", "O", "O", "O", "O", "O", "O", "Ga", "Ga", "Ga", "Ga", "O", "O", "O", "O", "Ga", "Ga", "Ga", "Ga", "O", "O", "O", "O", "O", "O", "O", "O", "Ga", "Ga", "Ga", "Ga", "O", "O", "O", "O", "Ga", "Ga", "Ga", "Ga", "O", "O", "O", "O", "O", "O", "O", "Nb", "O", "Nb", "Ga", "Ni", "Nb", "Ni", "Ni", "Ni", "Ni", "Ni", "Nb", "Ni", "Ni", "Nb", "Ni", "Ni", "Ni", "Ni", "Nb", "Ni", "Ni", "Nb", "Ni", "Ni", "Ni", "Ni", "Nb", "Ni"], "cartesian_positions_angstrom": [[-7.558, -3.175, -18.278], [-3.551, -1.667, -18.127], [-6.065, -1.353, -17.706], [-5.036, -5.618, -17.359], [-7.456, -5.317, -16.97], [-3.352, -3.776, -16.692], [-5.906, -3.412, -16.294], [-1.846, -1.9, -16.072], [-4.338, -1.625, -15.603], [-0.234, -0.086, -15.445], [-5.792, -5.537, -14.972], [-4.545, -3.588, -13.977], [-1.494, -2.534, -13.877], [-8.951, -5.659, -13.522], [-4.455, -0.91, -13.002], [-6.058, -5.647, -13.098], [-3.147, -2.758, -12.878], [-5.975, -2.734, -12.825], [-4.539, -1.451, -11.018], [-7.615, -4.244, -10.952], [-1.532, -1.639, -10.909], [-4.551, -4.154, -10.9], [-6.127, -2.984, -10.869], [-3.001, -2.975, -10.837], [-4.563, -5.812, -10.062], [-7.598, -5.741, -9.892], [-3.072, -5.78, -8.954], [-6.048, -5.77, -8.951], [-6.077, -2.897, -8.905], [-3.044, -2.895, -8.886], [-1.518, -2.866, -7.861], [-4.565, -2.893, -7.86], [-6.086, -0.072, -7.024], [-3.034, -0.074, -7.022], [-4.561, -1.277, -6.971], [-1.521, -1.286, -6.929], [-7.597, -4.467, -6.878], [-4.56, -4.47, -6.858], [-3.035, -5.647, -5.031], [-6.082, -5.648, -5.031], [-3.038, -3.038, -4.931], [-6.076, -3.038, -4.931], [-7.596, -4.247, -4.864], [-4.557, -4.247, -4.864], [-6.076, -1.428, -4.054], [-3.038, -1.428, -4.054], [-4.557, -1.385, -3.02], [-1.519, -1.385, -3.02], [-7.596, -4.382, -2.931], [-4.557, -4.382, -2.931], [-6.076, -4.339, -1.897], [-3.038, -4.339, -1.897], [-4.557, -1.52, -1.087], [-1.519, -1.52, -1.087], [-3.038, -2.729, -1.02], [-6.076, -2.729, -1.02], [-3.038, -0.118, -0.913], [-6.076, -0.118, -0.913], [-4.557, -1.303, 0.913], [-1.519, -1.303, 0.913], [-7.596, -4.5, 1.02], [-4.557, -4.5, 1.02], [-6.076, -5.709, 1.087], [-3.038, -5.709, 1.087], [-4.557, -2.89, 1.897], [-1.519, -2.89, 1.897], [-3.038, -2.847, 2.931], [-6.076, -2.847, 2.931], [-3.038, -0.036, 3.02], [-6.076, -0.036, 3.02], [-4.557, -5.802, 4.054], [-7.596, -5.802, 4.054], [-3.038, -2.982, 4.864], [-6.076, -2.982, 4.864], [-7.596, -4.192, 4.931], [-4.557, -4.192, 4.931], [-1.521, -1.583, 5.037], [-4.556, -1.584, 5.037], [-6.077, -2.76, 6.872], [-3.038, -2.758, 6.88], [-6.077, -0.143, 6.93], [-3.038, -0.146, 6.958], [-4.562, -1.35, 7.027], [-1.516, -1.349, 7.029], [-3.035, -4.359, 7.836], [-6.077, -4.348, 7.848], [-7.599, -4.353, 8.882], [-4.552, -4.363, 8.88], [-4.581, -1.441, 8.962], [-1.501, -1.43, 8.969], [-3.042, -1.453, 9.953], [-6.078, -1.407, 10.043], [-4.554, -4.214, 10.803], [-7.591, -4.236, 10.82], [-6.074, -3.053, 10.86], [-3.038, -3.029, 10.9], [-6.107, -5.723, 11.004], [-3.013, -5.636, 11.042], [-4.642, -4.542, 12.765], [-7.516, -4.502, 12.808], [-1.395, -1.288, 12.888], [-2.96, -0.312, 13.171], [-4.675, -1.296, 13.262], [-3.073, -5.64, 13.361], [-6.986, -3.49, 14.37], [-4.835, -4.467, 14.677], [-4.939, -1.702, 15.285], [-2.982, -3.148, 15.287], [-1.492, -1.221, 15.526], [-6.544, -5.557, 15.923], [-2.898, -5.291, 16.198], [-4.862, -3.663, 16.832], [-7.381, -3.347, 17.105], [-3.362, -1.836, 17.328], [-5.806, -1.536, 17.739], [-1.809, -0.046, 17.905], [-7.407, -5.529, 18.322], [-3.26, -3.975, 18.638], [-5.736, -3.677, 19.112], [-1.636, -2.11, 19.34], [-4.163, -1.802, 19.791], [-0.169, -0.291, 19.949], [-5.647, -5.785, 20.42], [-7.743, -4.272, 20.613], [-4.18, -3.966, 21.054], [-6.165, -2.408, 21.315], [-2.536, -2.086, 21.77], [-4.51, -0.542, 22.025], [-0.956, -0.225, 22.468], [-6.098, -4.537, 22.668]]}}], "notes_on_the_results": {"notes": ["in cell 1 one or more of the contact's atoms have at least four O neighbours, as in their oxide, which the mixed layer's thickness can miss; the barrier is that of this reacted interface", "in cell 1 the two interfaces together hold much more O than the semiconductor's formula gives, as the search could add and remove atoms; a real contact with less O to draw on could have another barrier", "a negative interface energy may mean that the two crystals gain by reacting, or may come from where a free chemical potential was put in its range. The barrier is that of the arrangements found, and another search could give a different one", "the search could add or remove atoms at the chemical potentials given, as if from a reservoir, and the interface energy includes what that gained; had the two crystals been their only source, with pure elements left over, the same cells would give 1.63 J/m², or less if those elements reacted in turn", "the valence edge is the highest level on the k-mesh, without spin–orbit coupling, so the gap and the hole barrier may be a little over this method's converged values"]}, "run_times": ["structure search with the learned potential PET-MAD, 2 runs (111 to 130 atoms): 616 to 770 s each on 16 vCPUs (AMD EPYC).", "r²SCAN relaxation (130 atoms): 281 s on 16 vCPUs (AMD EPYC).", "r²SCAN single point (130 atoms): 1,998 s on 16 vCPUs (Intel Xeon)."]}